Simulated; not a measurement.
{"formula": "PaNpO4", "space_group": "R-3m", "property": "relaxed structure and formation energy", "method": {"name": "r²SCAN+U (U = 1 eV on Np)", "program": "dft", "known_error": "On 18 oxides and halides of Np and Pu in our tests, each left out of the fit of its elements' energies, it missed measured formation enthalpies by 0.04 eV per atom on average, but, partly against estimated enthalpies, it put some halides 0.05 to 0.27 too low."}, "notes": ["A learned potential took the relaxation's first steps, and DFT finished it. No distortion of lower symmetry was looked for, except any that an order of spins or orbitals brings, so the crystal may be unstable against one.", "The values with spin–orbit coupling rest on a further run, with no atom moved and the spins started along c. All the others leave it out.", "The hull is built from a list of measured and predicted phases of these elements, in the same method. Most of those were relaxed by a learned potential and then loosely by DFT, which in a few left the potential's cell as it was.", "The energies of the metals with a U, and of O₂, F₂ and Cl₂, each have a shift that is fitted to measured formation enthalpies.", "A label such as O1 counts that element's sites, in the structure's order.", "The formation energy is relative to tetragonal Pa, Np's fitted energy and O₂'s fitted energy.", "Few compounds of Pa have been made, so a missing competing phase is likelier than usual.", "The moments on neptunium are the spins alone, without the orbital moment, which opposes the spin and is usually as large or larger. The real moments on neptunium, and their order, may be quite different, or they may vanish.", "Protactinium and neptunium have no stable isotopes, so this crystal is radioactive.", "Its gap is called direct or indirect in the zone of the magnetic cell, which is twice as large as the crystal's primitive cell and folds its bands.", "Its two gaps alone don't show whether spin–orbit coupling has inverted the bands.", "The formation energy isn't corrected for spin–orbit coupling.", "In our tests on NpO₂ and PuO₂, the gap in r²SCAN+U was 0.9 to 1.4 eV too narrow (against the measured gaps in McCleskey et al., J. Appl. Phys. 113, 013515, 2013).", "With spin–orbit coupling a gap in r²SCAN+U is usually too narrow, unless the bands are inverted, so it needn't be nearer the real one than the gap without.", "r²SCAN+U can choose the wrong magnetic order, or give one to a crystal that really has none."], "caution": "Some of these results are doubtful; see the notes after them.", "values": {"formation_energy_eV_per_atom": -3.916, "energy_above_hull_meV_per_atom": 0, "band_gap_eV": 0.58, "gap_is_direct": true, "least_direct_gap_eV": 0.58, "density_g_per_cm3": 10.65, "volume_Å3_per_atom": 13.82, "magnetic_order": "antiferromagnetic", "kind_of_order_is_decided_in_this_method": true, "net_moment_μB_per_formula_unit": 0.0, "band_gap_with_spin_orbit_eV": 0.37, "dimensions_of_bonding": 3, "is_polar": false, "nearest_neighbours_Å": {"Pa–O": 2.19, "Np–O": 2.45}, "neighbours": {"Pa": "8 O (2 at 2.19 and 6 at 2.35 Å) [PaO₈ cube]", "Np": "8 O (6 at 2.45 and 2 at 2.49 Å) [NpO₈ cube]", "O1": "1 Pa at 2.19 Å and 3 Np at 2.45 Å", "O2": "3 Pa at 2.35 Å and 1 Np at 2.49 Å"}, "shortest_distances_of_other_pairs_Å": {"Pa–Np": 3.86, "Pa–Pa": 3.92, "Np–Np": 3.92}, "lowest_mixture_of_other_formulas": [{"formula": "PaNp3O8", "space_group": "Cmmm", "share_of_atoms": 0.545, "formation_energy_eV_per_atom": -3.807, "structure_is_by_analogy": true}, {"formula": "Pa4NpO10", "space_group": "C2/m", "share_of_atoms": 0.455, "formation_energy_eV_per_atom": -3.946, "structure_is_by_analogy": true}], "energy_above_that_mixture_meV_per_atom": -46}, "structure": {"cell": {"a": 3.915, "c": 18.74}, "sites": [["Pa", "3a", 0, 0, 0], ["Np", "3b", 0, 0, 0.5], ["O", "6c", 0, 0, 0.1166], ["O", "6c", 0, 0, 0.3674]], "relaxed_in": "r²SCAN+U (U = 1 eV on Np)", "before_relaxation": {"source": "a calculated one from the Alexandria database", "space_group": "R-3m", "cell": {"a": 3.86, "c": 18.856}, "sites": [["Pa", "3a", 0, 0, 0], ["Np", "3b", 0, 0, 0.5], ["O", "6c", 0, 0, 0.1207], ["O", "6c", 0, 0, 0.3707]]}}, "notes_on_the_results": {"notes": ["Through its 8 O, Pa shares edges with 6 Pa and 6 Np. Through its 8 O, Np shares edges with 6 Pa and 6 Np.", "Another structure of this formula, one built by analogy with a form of PaPuO₄, in space group I4_1/amd, lies 4 meV per atom above the crystal, which counts as a tie, and has nearly the same volume.", "Occupations of the f shells' natural orbitals, out of 1 for each spin, with U = 1 eV on Np: Np, majority 0.98 × 3, 0.94, 0.07, 0.03, 0.02 and minority 0.06, 0.03 × 2, 0.02 × 4. These 5f orbitals are found without spin–orbit coupling, which would mix them, so the real states are combinations of them.", "The electrons with a U may settle in several states, and this is the lowest that a search found in this cell."]}, "run_times": {"relaxation_and_ground_state": ["The learned potential PET-OMat, first guess at the structure, which DFT may not use (6 atoms): 13 s on 4 vCPUs (Intel Xeon).", "r²SCAN+U single point, 12 runs (spin-polarised): from 21 s (6 atoms, 196 k-points, light settings) to 2.4 min (12 atoms, 100 k-points, light settings) on 4 vCPUs (Intel Xeon), summing to 11 min.", "r²SCAN+U single point, 3 runs (spin-polarised): from 22 s (24 atoms, 64 k-points, light settings) to 67 s (12 atoms, 256 k-points) on 16 vCPUs, summing to 1.9 min.", "r²SCAN+U search for the lowest filling of the orbitals, 2 runs (spin-polarised, light settings): 29 s (6 atoms, 32 k-points) and 58 s (12 atoms, 16 k-points) on 4 vCPUs (Intel Xeon).", "r²SCAN+U relaxation (6 atoms, 256 k-points, spin-polarised, 8 steps): 1.9 min on 4 vCPUs (Intel Xeon).", "r²SCAN+U single point with band energies, 2 runs (12 atoms, 256 k-points, spin-polarised): 20 s (bands at 39 k-points) and 44 s (bands at 214 k-points) on 16 vCPUs.", "r²SCAN+U single point with band energies (12 atoms, 80 k-points, bands at 10 k-points, spin-polarised): 77 s on 4 vCPUs (Intel Xeon).", "r²SCAN+U+SOC single point with band energies, with its SCF unconverged, 2 runs (12 atoms, 80 k-points): 8.7 min (with a search for the band edges over many further k-points) and 9.4 min (bands at 10 k-points) on 16 vCPUs (Intel Xeon).", "r²SCAN+U+SOC single point with band energies, 2 runs (12 atoms, 80 k-points): 19 min (with a search for the band edges over many further k-points) and 20 min (bands at 10 k-points) on 16 vCPUs (Intel Xeon).", "Together these used 17 vCPU-hours."]}}